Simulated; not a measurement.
{"formula": "CaRuIn4", "space_group": "Pmma", "property": "relaxed structure and formation energy", "method": {"name": "r²SCAN", "program": "dft", "known_error": "On alloys and other crystals with few anions or none in our tests, it missed measured formation enthalpies by 0.05 eV per atom and volumes by 1.5% on average. Its competing phases and elements may have used any of our builds. Put on one zero, their energies agreed within 0.13 meV per atom in nine of ten, but about one magnetic run in fifty ended in another state."}, "notes": ["A learned potential took the relaxation's first steps, and DFT finished it. No distortion of lower symmetry was looked for, except any that an order of spins or orbitals brings, so the crystal may be unstable against one.", "The hull is built from a list of measured and predicted phases of these elements, in the same method. Most of those were relaxed by a learned potential and then loosely by DFT, which in a few left the potential's cell as it was.", "In our tests the cohesive energies of 22 transition metals missed by 0.4 eV per atom on average, and a compound carries its elements' errors in proportion.", "The states at the Fermi level are averaged over about 0.1 eV.", "A label such as In1 counts that element's sites, in the structure's order.", "The formation energy is relative to fcc Ca, hcp Ru and tetragonal In.", "Our list of phases has no other structure of this formula, so none was compared."], "values": {"formation_energy_eV_per_atom": -0.335, "energy_above_hull_meV_per_atom": 70, "cohesive_energy_eV_per_atom": 3.33, "band_gap_eV": 0.0, "states_at_fermi_level_per_eV_per_atom": 0.58, "unenhanced_sommerfeld_coefficient_mJ_per_K2_per_mol_of_atoms": 1.37, "density_g_per_cm3": 7.15, "volume_Å3_per_atom": 23.24, "magnetic_order": "none", "dimensions_of_bonding": 3, "is_polar": false, "nearest_neighbours_Å": {"Ru–In": 2.63, "Ca–Ru": 3.09}, "neighbours": {"Ca": "1 Ru at 3.09 Å and 12 In at 3.27 to 3.72 Å", "Ru": "8 In (2 at 2.63, 4 at 2.81 and 2 at 2.84 Å) and 1 Ca at 3.09 Å", "In1": "2 Ru at 2.63 Å (180° apart), 8 In (4 at 3.09 and 4 at 3.22 Å) and 2 Ca at 3.72 Å", "In2": "2 Ru at 2.84 Å, 8 In (4 at 3.09, 2 at 3.27 and 2 at 3.38 Å) and 2 Ca at 3.27 Å [distorted cuboctahedron]", "In3": "2 Ru at 2.81 Å, 6 In at 3.02 to 3.38 Å and 4 Ca (2 at 3.41 and 2 at 3.56 Å)"}, "lowest_mixture_of_other_formulas": [{"formula": "CaIn2", "space_group": "P6_3/mmc", "share_of_atoms": 0.5, "formation_energy_eV_per_atom": -0.594, "structure_is_from": "the Materials Project"}, {"formula": "RuIn3", "space_group": "P4_2/mnm", "share_of_atoms": 0.444, "formation_energy_eV_per_atom": -0.243, "structure_is_from": "the Materials Project"}, {"formula": "Ru", "share_of_atoms": 0.056}], "energy_above_that_mixture_meV_per_atom": 70}, "structure": {"cell": {"a": 8.829, "b": 4.208, "c": 7.506}, "sites": [["Ca", "2e", 0.25, 0, 0.3986], ["Ru", "2e", 0.25, 0, 0.8103], ["In", "2a", 0, 0, 0], ["In", "2f", 0.25, 0.5, 0.0648], ["In", "4j", 0.0678, 0.5, 0.685]], "relaxed_in": "r²SCAN", "before_relaxation": {"source": "a calculated one from the Alexandria database", "space_group": "Pmma", "cell": {"a": 9.018, "b": 4.131, "c": 7.627}, "sites": [["Ca", "2e", 0.25, 0, 0.4017], ["Ru", "2e", 0.25, 0, 0.8126], ["In", "2a", 0, 0, 0], ["In", "2f", 0.25, 0.5, 0.0689], ["In", "4j", 0.0655, 0.5, 0.6837]]}}, "notes_on_the_results": {"notes": ["No lower state came from starting with parallel or opposed spins."]}, "run_times": {"relaxation_and_ground_state": ["The learned potential PET-MAD, first guess at the structure, which DFT may not use (12 atoms): 11 s on 4 vCPUs (AMD EPYC).", "r²SCAN single point, 6 runs (12 atoms): from 12 s (112 k-points, light settings) to 30 s (112 k-points, spin-polarised, light settings) on 4 vCPUs (AMD EPYC), summing to 1.9 min.", "r²SCAN single point, 5 runs: from 11 s (12 atoms, 320 k-points) to 49 s (24 atoms, 56 k-points, spin-polarised, light settings) on 16 vCPUs, summing to 1.9 min.", "r²SCAN relaxation (12 atoms, 144 k-points, 5 steps): 12 s on 16 vCPUs (AMD EPYC).", "r²SCAN single point with band energies (12 atoms, 168 k-points, bands at 170 k-points): 12 s on 16 vCPUs (AMD EPYC).", "Together these used 45 vCPU-minutes."]}}